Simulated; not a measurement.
{"material": "amorphous SiO₂/largely crystalline HfO₂ with an oxide layer of 75% Zr and 25% Ti", "family": "dipole layers between amorphous silica and largely crystalline hafnia", "design": {"dopant": "Zr", "codopant": "Ti", "share": 25}, "added_cations_1e14_per_cm2": {"Ti": 1.81, "Zr": 5.44}, "method": "Learned potentials made this structure. NEP89 quenched the two films, and PET-MAD relaxed them, and then, with every mass set to 25 u, melted the middle of the stack at 5000 K, held it at 3200 K for 4.5 ps, cooled it to 1400 K in 9 ps and then to 100 K, and relaxed it. r²SCAN at 500 eV (PAW, Γ point, dipole correction) then relaxed it for up to 12 steps, towards 0.12 eV/Å. Atoms tagged 0 stayed where the potentials put them, and those tagged 2 moved as one body. The undoped stacks' and crystalline oxides' values were calculated beforehand in the DFT code, with the same PAW files. A threshold shift is the vacuum step of a blank, which is the same stack with a layer of HfO₂, less this stack's.", "check_against_measurements": "This method missed its check: for six elements, differences between mean shifts were 0.32 V off, where 0.25 was allowed and predicting no change gives 0.44. That supports a large change's direction, and not its size. The other quantities are unchecked. Measured with Ti alone, in other stacks: about +0.25 V for 1 nm of its oxide (Maeng et al., Applied Physics Letters 96, 082905, 2010). No measured shift was compared for Zr.", "limits": "There is no silicon channel, gate metal or fixed charge, and the layer was put at the interface by hand. The potentials have no explicit long-range electrostatics. PET-MAD's energies favour large dipoles more than r²SCAN's do, so it probably exaggerates differences between layers. The slab's free faces can set its gap. The melt's height is fixed by an assumed volume for each oxide, which the added thickness mostly repeats.", "note": "This is one small glass. Its step scatters from glass to glass by 0.6 to 1.2 V, depending on the layer, so only the mean of many is a prediction. A state's shares are as the DFT code divides it among the atoms, and another division would give other shares.", "zero_of_the_shifts": "The blank only adds HfO₂ to HfO₂, which should shift nothing, yet its vacuum step lies 0.26 ± 0.05 V from that of the stack with no layer, for an unknown cause. So the zero of these shifts is unsure by about that much, and those from the blank were mostly more negative than the measured ones. This layer's mean shift is negative from the blank and positive from the stack with no layer, so the calculation doesn't show which way it moves a threshold.", "threshold_shift_of_all_cells_V": {"mean": -0.047, "standard_error": 0.061, "cells": 127, "mean_from_the_stack_with_no_layer": 0.218}, "r2SCAN": {"vacuum_step_hafnia_less_silica_eV": -0.889, "slab_gap_eV": 3.354, "highest_filled_state_shares": {"O": 0.95, "Si": 0.0, "Hf": 0.05, "Zr": 0.0, "Ti": 0.0}, "lowest_empty_state_shares": {"O": 0.19, "Si": 0.0, "Hf": 0.03, "Zr": 0.02, "Ti": 0.76}, "threshold_shift_V": -0.738, "largest_force_left_eV_per_angstrom": 0.094, "dopants": {"Ti": {"effective_coordination_number": 3.92, "oxygen_bond_angstrom": 1.843, "share_of_its_oxygens_on_Si": 0.25, "share_of_its_oxygens_on_Hf": 0.5}, "Zr": {"effective_coordination_number": 4.89, "oxygen_bond_angstrom": 2.051, "share_of_its_oxygens_on_Si": 0.4, "share_of_its_oxygens_on_Hf": 0.56}}, "Si_O_Si_bridges": 41, "oxygens_on_one_Si": 14, "O_O_bonds": 0}, "structure_from_the_learned_potentials": {"cell_angstrom": [10.5, 10.5, 29.0], "elements": "O O O Si O Si Si Si O O O O O O Si O Si Si O O O O O O Si O Si O O Si Si Si O Si O O O Si Si O O O O O O O O Si O O O Si O Si O O O O O O Si O Si O Si O Si O Si O Si O O O O O O O Hf O O O O O O Hf Hf Hf O Hf O Hf O O Hf O O O O O O O O O O Hf O O Hf O O O O Hf O Hf Hf O O O O Hf O Hf O O Hf O O O Hf Hf O O Hf Hf Hf Hf O Hf Hf O O Hf O O Zr O O Zr O O O O O Zr O O O O Zr Ti Ti O Zr Zr O O", "tags": "101000111111111001111000110001010101111100111011101011100000001001110000112112112122122211111222121211211222112211112222212112211111212222212221111111111111111111111111", "positions_angstrom": [[6.832, 8.855, 12.091], [4.009, 0.845, 5.724], [0.042, 0.538, 11.484], [4.506, 9.771, 5.839], [3.148, 3.468, 6.191], [2.521, 4.906, 6.788], [2.883, 5.961, 9.5], [8.518, 2.991, 9.071], [7.931, 0.586, 11.244], [9.209, 2.187, 12.99], [5.348, 1.769, 13.065], [2.302, 1.568, 12.285], [9.995, 6.07, 11.949], [8.497, 3.251, 15.242], [5.162, 3.152, 12.263], [4.399, 2.02, 8.084], [7.486, 9.611, 6.03], [1.02, 5.696, 11.598], [0.582, 2.499, 14.833], [3.15, 6.008, 17.624], [8.536, 8.954, 9.817], [7.993, 0.663, 5.889], [10.472, 0.589, 6.273], [8.596, 8.468, 5.616], [7.364, 9.64, 10.76], [4.205, 5.84, 10.429], [9.773, 7.464, 6.172], [3.448, 8.718, 5.128], [9.188, 4.302, 8.301], [1.451, 0.197, 12.243], [3.411, 1.947, 6.786], [5.366, 3.045, 9.112], [0.634, 7.739, 5.282], [9.234, 1.498, 11.534], [2.069, 1.305, 7.445], [2.272, 9.591, 11.361], [3.482, 1.67, 14.997], [6.54, 5.724, 12.403], [9.478, 2.174, 14.571], [6.929, 2.643, 9.196], [2.666, 6.396, 6.08], [0.243, 10.16, 8.669], [0.324, 8.126, 10.284], [1.516, 5.294, 10.082], [7.629, 6.367, 13.414], [9.349, 5.873, 6.099], [6.049, 9.803, 9.785], [1.857, 8.162, 10.759], [1.35, 4.443, 12.529], [8.902, 1.745, 8.167], [4.806, 2.945, 10.676], [9.834, 4.478, 6.813], [5.694, 4.651, 8.755], [4.931, 1.048, 14.482], [9.224, 2.772, 10.513], [1.863, 9.152, 6.968], [10.144, 7.732, 7.749], [6.03, 9.548, 5.257], [9.42, 3.087, 6.007], [0.948, 4.583, 6.962], [9.185, 1.55, 6.567], [3.348, 5.159, 8.145], [5.62, 6.03, 9.631], [7.209, 9.273, 7.593], [2.166, 7.961, 5.853], [4.813, 9.959, 14.15], [9.981, 8.758, 9.074], [9.232, 9.698, 17.267], [1.078, 0.036, 7.329], [4.611, 9.432, 7.437], [5.838, 8.989, 8.391], [5.655, 7.423, 8.78], [8.402, 0.533, 19.5], [3.546, 8.933, 17.917], [1.738, 4.299, 23.82], [6.355, 9.485, 17.823], [5.4, 4.476, 16.144], [4.177, 0.79, 23.87], [10.165, 0.847, 18.379], [8.367, 4.246, 20.059], [1.773, 2.552, 21.863], [8.148, 5.175, 17.681], [1.737, 0.799, 23.816], [6.989, 7.793, 23.821], [0.441, 1.295, 20.151], [5.614, 4.293, 22.347], [0.366, 4.296, 22.344], [8.282, 6.042, 23.444], [0.619, 4.303, 20.217], [7.264, 2.361, 19.756], [8.325, 7.735, 19.24], [1.972, 6.041, 19.764], [5.811, 4.326, 20.163], [4.179, 4.292, 23.871], [5.614, 0.791, 22.348], [9.427, 0.795, 23.872], [6.145, 2.899, 18.142], [1.775, 9.544, 21.862], [6.01, 7.799, 20.29], [9.43, 4.294, 23.87], [2.646, 6.673, 14.781], [0.503, 7.482, 20.172], [9.746, 2.547, 22.054], [9.138, 0.688, 15.187], [5.216, 6.4, 13.167], [8.281, 9.542, 23.446], [9.751, 9.547, 22.057], [4.498, 2.542, 22.057], [6.977, 9.521, 19.717], [3.094, 0.808, 19.886], [7.024, 6.044, 21.861], [9.749, 6.044, 22.051], [10.257, 5.659, 14.938], [4.215, 5.498, 14.798], [3.199, 7.535, 20.042], [7.231, 3.744, 16.649], [8.28, 2.544, 23.447], [4.499, 9.541, 22.054], [7.025, 9.538, 21.863], [6.989, 4.296, 23.817], [1.739, 7.793, 23.814], [2.114, 2.518, 19.784], [1.775, 6.041, 21.858], [7.094, 6.067, 19.721], [3.17, 4.356, 19.865], [4.499, 6.042, 22.054], [0.363, 0.797, 22.347], [8.692, 2.522, 17.996], [3.355, 2.728, 17.927], [5.624, 6.176, 18.328], [2.579, 9.422, 19.704], [9.77, 4.214, 18.665], [9.431, 7.792, 23.867], [0.44, 5.896, 18.094], [0.366, 7.793, 22.342], [5.617, 7.791, 22.347], [3.03, 6.041, 23.443], [3.029, 2.543, 23.446], [4.179, 7.791, 23.871], [4.607, 4.325, 18.428], [3.03, 9.54, 23.445], [7.023, 2.542, 21.864], [6.986, 0.792, 23.817], [2.135, 2.24, 16.46], [5.985, 0.785, 20.229], [4.987, 7.28, 15.728], [0.137, 9.639, 15.343], [2.68, 7.593, 9.452], [1.061, 0.558, 16.707], [7.383, 10.278, 16.341], [0.754, 9.606, 18.883], [2.474, 4.167, 15.49], [1.941, 7.02, 11.923], [0.767, 2.775, 18.046], [6.134, 1.256, 15.584], [10.142, 7.976, 18.385], [6.467, 4.108, 12.454], [0.652, 7.98, 16.504], [4.035, 3.968, 13.187], [1.201, 10.226, 13.775], [5.917, 8.37, 13.819], [9.46, 6.613, 13.617], [4.432, 7.452, 17.496], [7.299, 8.855, 15.09], [2.177, 3.065, 13.534], [1.337, 6.06, 16.055], [9.818, 8.278, 14.053], [6.712, 6.124, 10.84]]}, "structure_after_r2SCAN": {"cell_angstrom": [10.5, 10.5, 29.0], "elements": "O O O Si O Si Si Si O O O O O O Si O Si Si O O O O O O Si O Si O O Si Si Si O Si O O O Si Si O O O O O O O O Si O O O Si O Si O O O O O O Si O Si O Si O Si O Si O Si O O O O O O O Hf O O O O O O Hf Hf Hf O Hf O Hf O O Hf O O O O O O O O O O Hf O O Hf O O O O Hf O Hf Hf O O O O Hf O Hf O O Hf O O O Hf Hf O O Hf Hf Hf Hf O Hf Hf O O Hf O O Zr O O Zr O O O O O Zr O O O O Zr Ti Ti O Zr Zr O O", "tags": "101000111111111001111000110001010101111100111011101011100000001001110000112112112122122211111222121211211222112211112222212112211111212222212221111111111111111111111111", "positions_angstrom": [[6.915, 8.751, 12.026], [4.009, 0.845, 5.724], [0.11, 0.49, 11.277], [4.506, 9.771, 5.839], [3.148, 3.468, 6.191], [2.521, 4.906, 6.788], [2.937, 5.953, 9.492], [8.525, 2.996, 9.06], [7.981, 0.542, 11.211], [9.408, 2.097, 12.883], [5.565, 1.631, 12.873], [2.358, 1.608, 12.012], [10.109, 5.992, 11.909], [8.784, 3.196, 15.087], [5.343, 3.054, 12.159], [4.399, 2.02, 8.084], [7.486, 9.611, 6.03], [1.157, 5.716, 11.602], [0.825, 2.411, 14.682], [3.357, 5.844, 17.366], [8.548, 8.914, 9.783], [7.993, 0.663, 5.889], [10.472, 0.589, 6.273], [8.596, 8.468, 5.616], [7.393, 9.602, 10.732], [4.265, 5.841, 10.411], [9.773, 7.464, 6.172], [3.448, 8.718, 5.128], [9.188, 4.302, 8.301], [1.542, 0.216, 12.008], [3.411, 1.947, 6.786], [5.379, 3.046, 9.057], [0.634, 7.739, 5.282], [9.307, 1.438, 11.428], [2.069, 1.305, 7.445], [2.372, 9.63, 11.118], [3.732, 1.578, 14.779], [6.677, 5.624, 12.29], [9.73, 2.08, 14.442], [6.941, 2.662, 9.164], [2.666, 6.396, 6.08], [0.243, 10.16, 8.669], [0.36, 8.11, 10.25], [1.596, 5.267, 10.092], [7.732, 6.284, 13.324], [9.349, 5.873, 6.099], [6.062, 9.799, 9.782], [1.91, 8.174, 10.648], [1.597, 4.538, 12.58], [8.902, 1.745, 8.167], [4.844, 2.93, 10.613], [9.834, 4.478, 6.813], [5.688, 4.647, 8.674], [5.18, 0.936, 14.313], [9.244, 2.759, 10.48], [1.863, 9.152, 6.968], [10.144, 7.732, 7.749], [6.03, 9.548, 5.257], [9.42, 3.087, 6.007], [0.948, 4.583, 6.962], [9.185, 1.55, 6.567], [3.348, 5.159, 8.145], [5.661, 6.009, 9.58], [7.209, 9.273, 7.593], [2.166, 7.961, 5.853], [5.012, 9.844, 14.066], [9.994, 8.75, 9.064], [9.526, 9.536, 17.024], [1.078, 0.036, 7.329], [4.611, 9.432, 7.437], [5.838, 8.989, 8.391], [5.655, 7.423, 8.78], [8.717, 0.379, 19.238], [3.768, 8.881, 17.639], [2.099, 4.138, 23.572], [6.636, 9.377, 17.624], [5.642, 4.321, 16.007], [4.538, 0.629, 23.622], [10.456, 0.722, 18.14], [8.711, 4.075, 19.872], [2.134, 2.391, 21.616], [8.36, 5.044, 17.538], [2.098, 0.638, 23.569], [7.351, 7.632, 23.573], [0.743, 1.158, 19.904], [5.976, 4.132, 22.099], [0.727, 4.134, 22.097], [8.644, 5.881, 23.197], [0.955, 4.147, 19.971], [7.575, 2.208, 19.523], [8.653, 7.583, 19.022], [2.298, 5.866, 19.498], [6.166, 4.131, 19.92], [4.541, 4.131, 23.623], [5.975, 0.63, 22.1], [9.788, 0.634, 23.625], [6.425, 2.694, 17.923], [2.136, 9.382, 21.615], [6.339, 7.648, 20.04], [9.791, 4.133, 23.622], [2.847, 6.55, 14.584], [0.939, 7.404, 19.927], [10.107, 2.386, 21.807], [9.401, 0.61, 15.078], [5.344, 6.26, 13.046], [8.642, 9.38, 23.198], [10.112, 9.386, 21.809], [4.859, 2.38, 21.809], [7.311, 9.366, 19.486], [3.37, 0.617, 19.657], [7.386, 5.883, 21.614], [10.11, 5.883, 21.804], [10.373, 5.601, 14.837], [4.407, 5.373, 14.718], [3.608, 7.339, 19.602], [7.491, 3.608, 16.468], [8.641, 2.383, 23.2], [4.86, 9.38, 21.807], [7.387, 9.377, 21.616], [7.35, 4.135, 23.57], [2.1, 7.631, 23.566], [2.43, 2.352, 19.544], [2.137, 5.879, 21.61], [7.39, 5.917, 19.459], [3.494, 4.196, 19.647], [4.861, 5.88, 21.807], [0.725, 0.636, 22.099], [8.974, 2.398, 17.775], [3.65, 2.545, 17.728], [5.844, 6.007, 18.156], [2.838, 9.248, 19.466], [10.06, 4.07, 18.463], [9.792, 7.631, 23.619], [0.681, 5.77, 17.89], [0.728, 7.632, 22.094], [5.979, 7.63, 22.1], [3.392, 5.88, 23.195], [3.39, 2.382, 23.198], [4.54, 7.63, 23.623], [4.926, 4.135, 18.216], [3.392, 9.379, 23.197], [7.384, 2.381, 21.617], [7.348, 0.631, 23.57], [2.42, 2.119, 16.264], [6.319, 0.628, 19.999], [5.193, 7.128, 15.626], [0.421, 9.542, 15.163], [2.713, 7.566, 9.357], [1.357, 0.428, 16.483], [7.645, 10.171, 16.145], [1.029, 9.495, 18.646], [2.695, 4.051, 15.355], [2.026, 7.085, 11.857], [1.051, 2.638, 17.819], [6.408, 1.173, 15.377], [10.445, 7.859, 18.158], [6.658, 4.002, 12.319], [0.953, 7.867, 16.297], [4.252, 3.842, 13.119], [1.357, 10.218, 13.535], [6.061, 8.206, 13.774], [9.561, 6.569, 13.55], [4.591, 7.322, 17.416], [7.518, 8.712, 14.947], [2.368, 2.998, 13.368], [1.544, 5.927, 15.847], [10.006, 8.228, 13.904], [6.816, 6.043, 10.73]]}, "run_times": ["melt and quench of 2 cells with the learned potential PET-MAD, 64 runs (168 atoms): 2,771 to 4,837 s each on 4 vCPUs (AMD EPYC, Intel Xeon).", "r²SCAN relaxation, 128 runs (168 atoms): 106 to 725 s each on 16 vCPUs (AMD EPYC, Intel Xeon).", "HSE06 single point, 4 runs (168 atoms): 511 to 561 s each on 16 vCPUs (AMD EPYC)."]}